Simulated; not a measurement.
{"title": "A matched pair for the selective deposition of HfO₂: Hf(NMe₂)₄, with BuCCH as the inhibitor, on W(110) and on Si₃N₄", "precursor": "Hf(NMe₂)₄ [tetrakis(dimethylamido)hafnium]", "inhibitor": "BuCCH [1-hexyne]", "co-reactant": "H₂O [water]", "series": ["Selective deposition: each precursor, after BuCCH [1-hexyne], on two surfaces. The first is bare W(110), and the second is amorphous Si₃N₄ with 4.3 NH₂ and 4.3 NH per nm²", "Selective deposition: Hf(NMe₂)₄ [tetrakis(dimethylamido)hafnium], after each inhibitor, on two surfaces. The first is bare W(110), and the second is amorphous Si₃N₄ with 4.3 NH₂ and 4.3 NH per nm²"], "method": "Plane-wave PAW DFT, on periodic slabs. Learned potentials quenched any glass and proposed the poses and paths, and r²SCAN+rVV10 refined the lowest, so it gives the structures, bond lengths and charges. The other functionals' energies are single points on those structures, with hybrids only where the slab has a gap. A lower pose or path may exist, and only a few sorts of first reaction were searched. On a layer those were up to three sorts at what is left of the surface, and one attack on the inhibitor.", "known_errors": "Such calculations failed our test of whether they predict a measured selectivity. A kinetic rule, which we fixed beforehand, turned their energies into a call of growth on one surface, on the other, or with no selectivity. It was right for 22 of 50 published cases (44%), where always saying “no selectivity” is right for 25. Of the 25 selective cases it got 6 and had 3 backwards, and it called 9 of the other 25 selective. Where all the functionals agreed it was right for 19 of 38. On 24 further cases it got 11, as does that same guess. This tests the slabs, the energies and that rule together, and says nothing of any one energy's accuracy. The simpler comparisons of rates that are given here weren't tested themselves, and neither they nor the methods' agreement should be read as a forecast of whether or where a film grows. Each surface is one small, ideal patch, which is taken to stay as it is. A rate is that of the most reactive site that was found, however scarce, so a face with few such sites can seem as reactive as one with many. Steps, grain boundaries, dirt, later reactions, the precursor's decomposition in the gas and the growth of nuclei are left out, so a ratio of first steps' rates isn't a film's selectivity. This method's transition states missed our check against measurements: r²SCAN+rVV10 put 18 of 19, mostly of small molecules on silicon and metals, lower against the gas than experiments do, and was off by 0.38 eV on average (76% of their mean size, or 3.7 decades in a rate at 250 °C), and rev-vdW-DF2 by 0.30 eV (59%). A second check judged r²SCAN+rVV10's mean errors by pass marks that we fixed beforehand. Its measurements are mostly of small molecules, and its desorptions mostly of weakly bound ones, near 200 K. The 55 free-energy barriers to desorption from metals were 22% off, mostly too high, which passes, but is no better than guessing one value for all (rev-vdW-DF2 was 30% off, mostly too low, and misses). Without Au and Ag r²SCAN+rVV10's error is 32%, which would miss. The 31 on bare oxides and graphite were 18% off, which passes (rev-vdW-DF2 was 29% off, and misses). The 20 prefactors of desorption were 1.5 decades off, mostly too high, which only just passes, but is no better than guessing one value for all. The 16 free-energy barriers to a first reaction on metals were 26% off, mostly too low, which misses (rev-vdW-DF2 was 26% off, mostly too low, and misses). The 14 free-energy barriers to a layer's decomposition on metals were 51% off, mostly too high, which misses, and is no better than guessing one value for all (rev-vdW-DF2 was 50% off, and misses). The worst was four times too high, in a perfect layer that left its fragments no free site, and 3 more layers gave no value. The 10 chances that a precursor reacts at a collision were 4.2 decades off, too high in 8, which misses, and is no better than guessing one value for all (rev-vdW-DF2 was 4.0 decades off, too high in 8, and misses). About half of those references are our estimates from the dose that saturates a face, whereas the calculation is for its best site. The 12 chances that H₂ or CH₄ reacts at a collision with a metal were 1.6 decades off, too high in 12, which passes (rev-vdW-DF2 was 1.0 decades off, too high in 10, and passes). The 43 full layers' densities were 27% off, which misses. On metals the outcome was right for 42 of 43 molecules that react on heating, and 18 of 27 that leave whole, which misses. Another 5 of its slowest cases hadn't ended. No rate was checked for a precursor of Mo, Ru or Hf, on a native oxide, or for any precursor on a layer. The Si₃N₄ slab isn't in its lowest form. The values here count from the slab as it was prepared, unless they say otherwise.", "definitions": "Energies are electronic ones, in eV, with no zero-point term. A binding energy, a top and a reaction energy count from the surface and the molecule apart, and are negative where they lie lower. A reaction's top is its highest saddle, or what stands in for one, and its products may lie higher still. Its barrier is that top above the whole molecule's bound state, as it's given. No barrier was searched between that state and the gas or a path's start, so the desorption barrier is taken as the binding's size. A reaction's values are those of the site where its path was followed, and its product may lie lower at another. A table of the fastest reaction's rates takes each method's own fastest at each temperature. But on a layer each reaction's way in from the gas was followed too, and gives the top where it's the harder step. A layer's loss counts from the intact layer, with any co-reactant apart. It's that of one of the better-held molecules, so a weaker one may go sooner, and the last ones later. A method that has no value for it is given r²SCAN+rVV10's in the fates. Those and the uptakes are a freshly dosed layer's, before any co-reactant. A star marks what is bound to the surface, and ·H a molecule or ligand that has taken up a hydrogen.", "rates": {"about": "Rates are by transition-state theory, from each named method's energies on r²SCAN+rVV10's structures, with a value for each temperature. The spread is the range of the methods' logarithms. rev-vdW-DF2 and optB88-vdW are close kin, so their agreement shows little. Gases are ideal, with their translation, rigid rotation, symmetry number and spin. Calculated vibrations are r²SCAN+rVV10's harmonic ones, of the whole molecule and of the surface's light atoms that it engages. A small imaginary one counts as real, and any under 50 cm⁻¹ is raised to that. Estimated vibrations come from a rule of ours, which turns a gas's rigid motions into soft vibrations and is fitted to calculated ones, so their prefactors are only typical ones. On 919 calculated states, most of them outside that fit, it misses the free energy's thermal part by 12% on average (about 13-fold in a rate at 280 °C), and by far more with bulky ligands, so it's shifted to match a like calculated state where there is one. For a bulky precursor that is bonded or reacting on an insulator's layer, that shift instead comes from fits of ours to how tightly its structure is held, made on about 4,000 calculated states. With each face left out in turn, they miss those states' thermal part by 5% on average (about threefold in a rate at 250 °C). They're less sure in the most crowded states, and at a top that is no saddle. On a conductor's layer the same fits are used, and are less sure, since they were made on insulators. They're corrected there by half of their mean miss on the clean face, for that precursor or else for others. Every site is taken to cover 0.2 nm², to match the calculated one, to ignore its neighbours and to trap each molecule that strikes it while it's empty. Desorption follows from that by detailed balance. “At once” marks a constant over kT/h, about 10¹³ s⁻¹, where this theory fails and no spread is given. A reaction's rate is how fast an unreacted site is converted for good, if that were its only reaction. A product can fall back until its by-product leaves, or until a further step uses it up, which is assumed to take a second. Only the time that a site spends unreacted is counted, so a rate can exceed that step's. A layer's group that leaves as a molecule counts as lost only once it's in the gas. An H atom that splits off an arriving molecule on a metal is assumed not to return. The rate includes the wait for a molecule, so it can't exceed the collisions, and methods that all reach that limit may still differ on the barrier. Tunnelling, other conformers and a weakly bound molecule's free gliding are left out, so the spread isn't the whole error. These are single steps on an ideal face, and not rates of growth.", "celsius": [150, 250, 350], "pressures_Pa": {"precursor": 10, "inhibitor": 100, "co-reactant": 100}}, "surfaces": {"W(110)": {"is": "bare W(110)", "work_function_eV": {"r²SCAN+rVV10": 4.99}}, "Si₃N₄": {"is": "amorphous Si₃N₄ with 4.3 NH₂ and 4.3 NH per nm²", "note": "This is one patch of 1.2 nm² of one glass, whose sites differ from each other and from other patches'. Its top has tetrahedra that share an edge, which may be unusually reactive.", "slab's_band_edges_from_the_vacuum_eV": {"r²SCAN+rVV10": {"highest_filled": -4.53, "lowest_empty": -0.76}, "HSE06-D3(BJ)": {"highest_filled": -5.15, "lowest_empty": -0.75}}}}, "precursor_on_the_clean_surfaces": {"W(110)": {"whole_molecule": {"held_by": "3 bonds between its Hf and the face's W and 3 bonds between its N and the face's W", "shortest_distances_Å": {"its Hf to the face's W": 2.97, "its N to the face's W": 2.3}, "its_most_stretched_bond": "Hf–N, by 7%", "bader_charge_of_the_bound_molecule_e": -0.37, "binding_energy_eV": {"r²SCAN+rVV10": -4.02, "rev-vdW-DF2": -3.41, "optB88-vdW": -3.36, "spread": "0.66 eV (16%)"}, "vibrations": "calculated", "desorption": {"log10_prefactor_per_second_at_250_C": 23.8, "log10_rate_constant_per_second": {"r²SCAN+rVV10": [-23.7, -14.6, -8.5], "rev-vdW-DF2": [-16.6, -8.8, -3.6], "optB88-vdW": [-15.9, -8.3, -3.2], "spread": [7.8, 6.3, 5.3]}}}, "fastest_reaction_by_r²SCAN+rVV10_at_250_C": {"equation": "Hf(NMe₂)₄ → C₈H₂₃HfN₄* + H*, by C–H scission", "sort": "scission of one of its C–H bonds", "lengths_at_its_top_Å": {"C–H, parting": 1.48}, "bader_charge_of_the_gas's_atoms_at_its_end_e": -1.24, "reaction_energy_eV": {"r²SCAN+rVV10": -4.89, "rev-vdW-DF2": -4.13, "optB88-vdW": -3.96, "spread": "0.93 eV (19%)"}, "vibrations": "calculated", "log10_prefactor_per_second_at_250_C": 13.2}, "other_reactions": [{"equation": "Hf(NMe₂)₄ → Hf(NMe₂)₃* + NMe₂*", "doubts": ["Some of these results are doubtful; see the notes after them."], "r²SCAN+rVV10": {"reaction_energy_eV": -4.24}, "notes_on_the_results": {"doubts": ["At 250 °C its product mostly falls back.", "One of its bonds parts where no saddle was located, so its saddle is that of another stage."]}}]}, "Si₃N₄": {"cell": "1.16 nm², 105 atoms before the gas, 1×1 k-points and 510 eV", "doubts": ["Some of these results are doubtful; see the notes after them."], "whole_molecule": {"held_by": "1 bond between its N and the face's Si and 2 bonds between its Hf and the face's N", "shortest_distances_Å": {"its N to the face's Si": 1.94, "its Hf to the face's N": 2.43}, "its_most_stretched_bond": "Hf–N, by 20%", "bader_charge_of_the_bound_molecule_e": -0.08, "binding_energy_eV": {"r²SCAN+rVV10": -1.25, "rev-vdW-DF2": -0.98, "optB88-vdW": -1.29, "HSE06-D3(BJ)": -1.34, "ωB97M-V": -1.46, "spread": "0.48 eV (38%)"}, "vibrations": "calculated", "desorption": {"log10_prefactor_per_second_at_250_C": 23.6, "log10_rate_constant_per_second": {"r²SCAN+rVV10": [10.5, 13.0, "at once"], "rev-vdW-DF2": ["at once", "at once", "at once"], "optB88-vdW": [9.9, 12.6, "at once"], "HSE06-D3(BJ)": [9.3, 12.1, "at once"], "ωB97M-V": [7.9, 10.9, 13.0]}}}, "fastest_reaction_by_r²SCAN+rVV10_at_250_C": {"equation": "N–H* + Hf(NMe₂)₄ → N–Hf(NMe₂)₃* + HNMe₂", "doubts": ["Some of these results are doubtful; see the notes after them."], "sort": "exchange of its NMe₂ with the face's N–H", "lengths_at_its_top_Å": {"N–H, parting": 1.32, "H–N, forming": 1.27, "Hf–N, forming": 2.56}, "reaction_energy_with_the_by_product_in_the_gas_eV": {"r²SCAN+rVV10": -0.33, "rev-vdW-DF2": -0.21, "optB88-vdW": -0.4, "HSE06-D3(BJ)": -0.52, "ωB97M-V": -0.39, "spread": "0.31 eV (94%)"}, "the_same_with_the_product_settled_to_a_lower_form_which_the_rates_do_not_use_eV": {"r²SCAN+rVV10": -1.11, "rev-vdW-DF2": -0.92, "optB88-vdW": -1.14, "HSE06-D3(BJ)": -1.28, "ωB97M-V": -1.27, "spread": "0.36 eV (32%)"}, "desorption_barrier_of_the_by_product_eV": {"r²SCAN+rVV10": 0.65, "rev-vdW-DF2": 0.51, "optB88-vdW": 0.64, "HSE06-D3(BJ)": 0.53, "ωB97M-V": 0.73, "spread": "0.22 eV (34%)"}, "vibrations": "calculated", "log10_prefactor_per_second_at_250_C": 13.1, "notes_on_the_results": {"doubts": ["A neighbouring proton served, and at the path's end its group hasn't got the reacting group's own in return.", "On its path the molecule comes near its periodic image, so the values include that contact."]}}, "other_reactions": [{"equation": "Hf(NMe₂)₄ → HfC₈H₂₄N₄*, with new covalent bonds, with further changes of bonds", "doubts": ["Some of these results are doubtful; see the notes after them."], "r²SCAN+rVV10": {"reaction_energy_eV": -2.14}, "notes_on_the_results": {"doubts": ["Bonds other than its own changed too, and the energies include that.", "Its reaction energy is that of a lower form of the product, to which no way was calculated."]}}], "notes_on_the_results": {"doubts": ["The bound molecule has a bond far longer than in the gas (Hf–N, by 20%), so it's only loosely called whole."]}}}, "inhibitor_on_the_clean_surfaces": {"W(110)": {"whole_molecule": {"held_by": "6 bonds between its C and the face's W", "shortest_distances_Å": {"its C to the face's W": 2.14}, "its_most_stretched_bond": "C–C, by 19%", "bader_charge_of_the_bound_molecule_e": -1.31, "binding_energy_eV": {"r²SCAN+rVV10": -5.16, "rev-vdW-DF2": -4.61, "optB88-vdW": -4.44, "spread": "0.72 eV (14%)"}, "vibrations": "calculated", "desorption": {"log10_prefactor_per_second_at_250_C": 19.3, "log10_rate_constant_per_second": {"r²SCAN+rVV10": [-41.9, -30.1, -22.2], "rev-vdW-DF2": [-35.4, -24.9, -17.8], "optB88-vdW": [-33.3, -23.2, -16.4], "spread": [8.6, 6.9, 5.8]}}}, "fastest_reaction_by_r²SCAN+rVV10_at_250_C": {"equation": "BuCCH → C₆H₉* + H*, by C–H scission", "doubts": ["Some of these results are doubtful; see the notes after them."], "sort": "scission of its C–H bond", "lengths_at_its_top_Å": {"C–H, parting": 1.65}, "bader_charge_of_the_gas's_atoms_at_its_end_e": -1.99, "reaction_energy_eV": {"r²SCAN+rVV10": -5.21, "rev-vdW-DF2": -4.6, "optB88-vdW": -4.4, "spread": "0.81 eV (16%)"}, "vibrations": "calculated", "log10_prefactor_per_second_at_250_C": 13.7, "notes_on_the_results": {"doubts": ["By r²SCAN+rVV10 at 250 °C its H could return within a second, so its rate holds only if that H is carried off."]}}}, "Si₃N₄": {"cell": "1.16 nm², 105 atoms before the gas, 1×1 k-points and 510 eV", "whole_molecule": {"held_by": "no bond or hydrogen bond, going by distances", "shortest_distances_Å": {"its H to the face's N": 2.19}, "bader_charge_of_the_bound_molecule_e": -0.01, "binding_energy_eV": {"r²SCAN+rVV10": -0.79, "rev-vdW-DF2": -0.71, "optB88-vdW": -0.87, "HSE06-D3(BJ)": -0.87, "ωB97M-V": -0.83, "spread": "0.16 eV (20%)"}, "vibrations": "calculated", "desorption": {"log10_prefactor_per_second_at_250_C": 17.2, "log10_rate_constant_per_second": {"r²SCAN+rVV10": [8.9, 10.5, 11.6], "rev-vdW-DF2": [10.0, 11.4, 12.3], "optB88-vdW": [8.0, 9.8, 11.0], "HSE06-D3(BJ)": [8.0, 9.8, 11.0], "ωB97M-V": [8.5, 10.2, 11.3], "spread": [2.0, 1.6, 1.3]}}}, "fastest_reaction_by_r²SCAN+rVV10_at_250_C": {"equation": "BuCCH → C₆H₉* + H*, by C–H scission, opening one of the face's Si–N bonds", "sort": "scission of its C–H bond", "lengths_at_its_top_Å": {"C–H, parting": 2.02, "N–Si, parting": 1.9, "H–N, forming": 1.02, "C–Si, forming": 2.63}, "bader_charge_of_the_gas's_atoms_at_its_end_e": -0.46, "reaction_energy_eV": {"r²SCAN+rVV10": -0.55, "rev-vdW-DF2": -0.46, "optB88-vdW": -0.62, "HSE06-D3(BJ)": -0.58, "ωB97M-V": -0.5, "spread": "0.16 eV (29%)"}, "vibrations": "calculated", "log10_prefactor_per_second_at_250_C": 12.1}, "other_reactions": [{"equation": "N–H* + BuCCH → N–(BuCCH·H)*", "r²SCAN+rVV10": {"reaction_energy_eV": -1.89}}, {"equation": "NH₂* + BuCCH → C₆H₉* + NH₃", "r²SCAN+rVV10": {"reaction_energy_with_the_by_product_in_the_gas_eV": 0.01}}, {"equation": "BuCCH → C₆H₁₀*, with new covalent bonds", "r²SCAN+rVV10": {"reaction_energy_eV": -1.77}}]}}, "inhibitor_layers": {"W(110)": {"form": "a layer of C₆H₉ from BuCCH, held by C–W bonds (BuCCH → C₆H₉* + ½ H₂)", "height_Å": 7.4, "bonds_to_the_face": {"C–W": {"for_each_molecule": 6.0, "mean_Å": 2.2}}, "share_of_the_face_hidden_from_above": 0.99, "widest_opening_from_above_Å": 0.3, "widest_opening_with_one_missing_Å": 0.6, "energy_of_adding_the_first_eV": {"r²SCAN+rVV10": -4.21, "rev-vdW-DF2": -3.8, "optB88-vdW": -3.69, "spread": "0.52 eV (12%)"}, "loss_by_H₂O": {"equation": "C₆H₉* + H₂O → BuCCH + OH* (one of its paths)", "doubts": ["Some of these results are doubtful; see the notes after them."], "note": "In r²SCAN+rVV10 its top is crossed far faster than this, and the rate is set by the escape of what leaves.", "reaction_energy_with_the_by_product_adsorbed_eV": {"r²SCAN+rVV10": -1.29, "rev-vdW-DF2": -1.13, "optB88-vdW": -1.18, "spread": "0.16 eV (12%)"}, "reaction_energy_with_the_by_product_in_the_gas_eV": {"r²SCAN+rVV10": 2.31, "rev-vdW-DF2": 2.12, "optB88-vdW": 2.07, "spread": "0.24 eV (10%)"}, "vibrations": "calculated", "log10_rate_per_molecule_per_second": {"r²SCAN+rVV10": [-21.3, -13.7, -9.9], "rev-vdW-DF2": [-17.3, -11.6, -8.4], "optB88-vdW": [-17.3, -11.2]}, "notes_on_the_results": {"doubts": ["The layer is crowded, in that its weakest molecule gains 1.4 eV less than a lone one in r²SCAN+rVV10. Any one molecule's loss can relieve that, so a fast loss may only thin the layer."]}}}, "Si₃N₄": {"no_layer": "No layer was built, since by r²SCAN+rVV10 the whole molecule leaves within a second even at 100 °C, and no reaction that was found would leave a lasting product within an hour at 1 kPa and up to 400 °C."}}, "precursor_on_a_full_layer": {"W(110)": {"cell": "1.48 nm², with 204 atoms in the slab and its layer, 2×2 k-points and a cutoff of 510 eV", "not_searched": ["No attack on the inhibitor was searched, since none of the usual sorts suits it and this precursor."], "whole_molecule": {"held_by": "no bond or hydrogen bond, going by distances", "shortest_distances_Å": {"its Hf to an inhibitor's H": 3.17}, "height_of_its_Hf_above_the_undisturbed_layer's_highest_heavy_atom_Å": 3.4, "bader_charge_of_the_bound_molecule_e": 0.02, "binding_energy_eV": {"r²SCAN+rVV10": -0.66, "rev-vdW-DF2": -0.55, "optB88-vdW": -0.85, "spread": "0.30 eV (45%)"}, "vibrations": "estimated", "desorption": {"log10_rate_constant_per_second": {"r²SCAN+rVV10": [12.5, "at once", "at once"], "rev-vdW-DF2": ["at once", "at once", "at once"], "optB88-vdW": [10.3, 12.0, "at once"]}}}}}, "precursor_on_a_layer_with_one_molecule_missing": {"W(110)": {"cell": "1.48 nm², with 189 atoms in the slab and its layer, 2×2 k-points and a cutoff of 510 eV", "not_searched": ["No attack on the inhibitor was searched, since none of the usual sorts suits it and this precursor."], "whole_molecule": {"held_by": "no bond or hydrogen bond, going by distances", "shortest_distances_Å": {"its Hf to an inhibitor's H": 3.33}, "height_of_its_Hf_above_the_undisturbed_layer's_highest_heavy_atom_Å": 3.3, "bader_charge_of_the_bound_molecule_e": 0.02, "binding_energy_eV": {"r²SCAN+rVV10": -0.59, "rev-vdW-DF2": -0.48, "optB88-vdW": -0.76, "spread": "0.28 eV (47%)"}, "vibrations": "estimated", "desorption": {"log10_rate_constant_per_second": {"r²SCAN+rVV10": ["at once", "at once", "at once"], "rev-vdW-DF2": ["at once", "at once", "at once"], "optB88-vdW": [11.4, 12.9, "at once"]}}}, "fastest_reaction_by_r²SCAN+rVV10_at_250_C": {"equation": "Hf(NMe₂)₄ → C₈H₂₃HfN₄* + H*, by C–H scission", "doubts": ["Some of these results are doubtful; see the notes after them."], "sort": "scission of one of its C–H bonds", "lengths_at_its_top_Å": {"C–H, parting": 1.75}, "reaction_energy_eV": {"r²SCAN+rVV10": 0.13, "rev-vdW-DF2": 0.44, "optB88-vdW": 0.08, "spread": "0.36 eV (277%)"}, "vibrations": "estimated", "log10_prefactor_per_second_at_250_C": 9.7, "notes_on_the_results": {"doubts": ["By r²SCAN+rVV10 at 250 °C its H could return within a second, so its rate holds only if that H is carried off.", "Its product has a HfC₈H₂₃N₄ with no bond to the face or the layer. Whether that would stay wasn't calculated."]}}}}, "comparison": {"about": "These are calculated steps on ideal slabs, and no forecast of whether or where a film grows, even where the methods agree. A rule that we built on such steps called 22 of 50 published cases of selective deposition rightly (44%), where always saying “no selectivity” gets 25. What follows comes from the same states as the rates above. The precursor's uptake is how often an empty site gains it for at least a second. Where the bound molecule stays that long, every collision is assumed to count, less any that a calculated saddle before that state turns back. Otherwise it's the collisions times the chance of its likeliest reaction that leaves its central atom there. It has a range where a product can fall back or carry that atom off, or where the whole molecule, if it ignored its neighbours, would fill most sites but leaves within a second, as the further step that uses that state up takes a second or no time. Where r²SCAN+rVV10 has a by-product leave within that second, its calculated exit is the further step, and gives no range. By our own criterion the inhibitor stays where a lone molecule takes the layer's form within 100 s at 100 Pa, and then can't return to the gas within a second. A form that loses an H to a metal, or an acidic one to a bare metallic nitride's N or a metal's adsorbed O (whose hop to the metal is assumed), stays instead unless it's over 0.2 eV uphill in free energy, with that H adsorbed or gone as H₂ at 0.1 Pa, and always where we lack the H's energy. The layer is then taken to be complete, unless heat removes one of its molecules, or takes one over the top of a scission on a metal (other than a β hydrogen's), within a second, which may only thin it, and the precursor then has no rate. Nor has it where a form that wouldn't last crosses such a top, or loses one of two fragments other than H, sooner than it returns to the gas. Otherwise, where no form stays the surface is taken to be clean, though a few molecules may still break there, and where only another form does, whose layer wasn't calculated, the precursor has no rate. A layer is full by our own cut-off on what a further molecule gains, and a missing molecule's site is as it was before the inhibitor came. Further bonds, cross-links and reactions of a molecule's leftover ligands are left out, and only a few sorts of loss were searched. A form that has given off a by-product is assumed not to return, though on a hydroxylated oxide it might, by taking a neighbouring OH's proton.", "the_inhibitor's_fate": {"W(110)": {"note": "These leave out its decomposition, which has no calculated rate.", "r²SCAN+rVV10": ["stays unless it decomposes", "stays unless it decomposes", "stays unless it decomposes"], "rev-vdW-DF2": ["stays unless it decomposes", "stays unless it decomposes", "stays unless it decomposes"], "optB88-vdW": ["stays unless it decomposes", "stays unless it decomposes", "stays unless it decomposes"]}, "Si₃N₄": {"r²SCAN+rVV10": ["reacts too slowly to stay", "reacts too slowly to stay", "reacts too slowly to stay"], "rev-vdW-DF2": ["reacts too slowly to stay", "reacts too slowly to stay", "reacts too slowly to stay"], "optB88-vdW": ["reacts too slowly to stay", "reacts too slowly to stay", "reacts too slowly to stay"], "HSE06-D3(BJ)": ["reacts too slowly to stay", "reacts too slowly to stay", "reacts too slowly to stay"], "ωB97M-V": ["reacts too slowly to stay", "reacts too slowly to stay", "reacts too slowly to stay"]}}, "log10_of_the_precursor's_uptake_on_W(110)_over_that_on_Si₃N₄": {"without the inhibitor": {"r²SCAN+rVV10": [0.8, 2.3, 3.5], "rev-vdW-DF2": [3.5, 4.9, 5.8], "optB88-vdW": [0.3, 1.9, 3.3], "spread": [3.2, 3.0, 2.5]}}, "at_250_C": {"the inhibitor": "By r²SCAN+rVV10, on W(110) the inhibitor stays unless it decomposes, and on Si₃N₄ it reacts too slowly to stay. On W(110) one more molecule would still lower the free energy, by about 1.5 eV, so a real layer is probably denser, and may block better. On W(110) no rate is given for the layer's loss by heat.", "without the inhibitor": "By r²SCAN+rVV10, on W(110) the precursor binds by 4.0 eV and stays, and is assumed to be taken up at every collision, which is an upper limit, as any barrier on its way in is left out. On Si₃N₄ the precursor is taken up by reacting (N–H* + Hf(NMe₂)₄ → N–Hf(NMe₂)₃* + HNMe₂), at about 10^2 s⁻¹. Its calculated uptake is at least tenfold faster on W(110) by all 3 methods. It's over 1 s⁻¹ on both by r²SCAN+rVV10 and optB88-vdW."}}, "run_times": {"about": "Measured hours of all the calculations that this pair draws on, most of which other records share. A card is a GPU.", "programs": ["dft", "dft", "PET-MAD-S 1.6.0", "simple-dftd3 1.7"], "r²SCAN+rVV10": {"core_hours": 1213.71}, "rev-vdW-DF2": {"core_hours": 154.84}, "optB88-vdW": {"core_hours": 169.38}, "HSE06-D3(BJ)": {"core_hours": 14.08, "card_hours": 0.05}, "ωB97M-V": {"core_hours": 49.2, "card_hours": 0.1}, "searches, and other runs": {"core_hours": 494.55, "card_hours": 0.25}}}